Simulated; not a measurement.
{"formula": "BiMnS2Cl", "space_group": "Pnma", "property": "altermagnetism and spin splitting", "method": {"name": "r²SCAN", "program": "dft", "known_error": "Its classing of a given order agreed with a second analysis for all 137 antiferromagnets in our tests, so it is as sure as the calculated order and structure."}, "notes": ["These values belong to the calculated collinear order, which may well not be the real one, and another order would have others.", "The values leave out spin–orbit coupling.", "The remaining notes are on the crystal's structure and ground state.", "Without spin–orbit coupling, the gap in r²SCAN of a compound of Pb, Bi or Po can be far wider than the real one, as it is in PbTe and Bi₂Te₃.", "With spin–orbit coupling a gap in r²SCAN is usually too narrow, so it needn't be nearer the real one than the gap without.", "r²SCAN can choose the wrong magnetic order, or give one to a crystal that really has none."], "caution": "The crystal's structure or ground state is in some doubt; see the notes after the results.", "structure": {"cell": {"a": 9.417, "b": 3.889, "c": 12.356}, "sites": [["Bi", "4c", 0.1997, 0.25, 0.0316], ["Mn", "4c", 0.4988, 0.25, 0.7589], ["S", "4c", 0.252, 0.25, 0.6782], ["S", "4c", 0.447, 0.25, 0.3835], ["Cl", "4c", 0.0612, 0.25, 0.3858]], "relaxed_in": "r²SCAN", "starting_structure": "a measured one from the Crystallography Open Database"}, "values": {"is_altermagnet": false, "largest_spin_moment_within_a_sphere_μB": 4.34, "best_other_order_less_best_altermagnet_meV_per_magnetic_atom": -4.1}, "ground_state": {"method": "r²SCAN", "program": "dft", "energy_above_hull_meV_per_atom": 0, "magnetic_order": "antiferromagnetic"}, "notes_on_the_results": {"notes": ["In the calculated order, spins are opposed in all of the Mn–Mn pairs at 3.89 Å and in all at 4.71 Å. The real crystal's pattern can be another.", "It isn't an altermagnet, since a translation takes one spin's atoms to the other's, which makes the two spins' bands the same at every k-point. Of the orders that were searched, the best altermagnet lies 4.1 meV per Mn higher. That compares the best order of each sort on the structure and k-points of the search's rougher runs, and so leaves out what each gains by relaxing.", "The remaining notes are on the crystal's structure and ground state.", "The ground state's band edges weren't searched for again with spin–orbit coupling, so its gap with that may be too wide."]}}